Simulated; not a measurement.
{"formula": "KTl2Rh3F12", "space_group": "R-3m", "property": "Bader charges", "method": {"name": "r²SCAN, with Bader's analysis of the density", "program": "our DFT code", "known_error": "In our tests on over 100 crystals, our DFT code's and VASP's mean charges of an element differed by 0.01 e in the median, and by about 0.3 e at most, in perchlorates, where our DFT code's match a calculation with all the electrons."}, "notes": ["Sites are numbered by element in the order of the structure's list, and are given only where an element's atoms differ by 0.05 e or more.", "A Bader charge is not an oxidation state: in a salt it's usually smaller, and in an alloy it also counts how the atoms share the space.", "Our own script averages the atoms' charges, and gives any maximum of the density on a bond between two like atoms of a non-metal or metalloid to those atoms.", "The values leave out spin–orbit coupling.", "The remaining notes are on the crystal's structure and ground state.", "In our tests on compounds of Rh, Ir, Pd, Pt or Au with oxygen or a halogen, the gap in r²SCAN was typically 30 to 50% narrower than HSE06's, which may itself be too wide."], "structure": {"cell": {"a": 7.364, "c": 18.226}, "sites": [["K", "3a", 0, 0, 0], ["Tl", "6c", 0, 0, 0.3716], ["Rh", "9d", 0.5, 0, 0.5], ["F", "18h", 0.1328, 0.8672, 0.1438], ["F", "18h", 0.1398, 0.8602, 0.7271]], "relaxed_in": "r²SCAN", "starting_structure": "a calculated one from the Alexandria database"}, "values": {"mean_charges_e": {"K": 0.91, "Tl": 0.92, "Rh": 1.69, "F": -0.65}, "charges_of_unlike_sites_e": {"F1": -0.61, "F2": -0.69}, "mean_basin_volumes_Å3": {"K": 18.3, "Tl": 31.7, "Rh": 12.1, "F": 13.9}}, "ground_state": {"method": "r²SCAN", "program": "our DFT code", "energy_above_hull_meV_per_atom": 3, "magnetic_order": "none"}, "run_times": {"this_property": ["Our DFT code, r²SCAN single point with Bader charges (18 atoms, 5×5×5 k-mesh): 32 s on 4 vCPUs (Intel Xeon)."]}}